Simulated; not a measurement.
{"material": "amorphous Hf₇₇Al₁₅Zr₈ oxide", "nominal_atomic_percent": {"Al": 5.13, "Hf": 26.32, "O": 65.81, "Zr": 2.74}, "how_its_cells_were_made": "The learned potential PET-MAD-S 1.6 cooled 6 melts of about 99 atoms (starting temperature 3900 to 4500 K) at 87 to 99 K/ps, with its pressure corrected to DFT's, to 45% of their starting temperature, and then to 300 K in a few ps. VASP, in r²SCAN+rVV10 without spin, then relaxed each glass's atoms and volume at 0 K. Springs kept the hot anions from pairing. So fast a quench leaves more disorder than a real glass has, and the composition may really crystallise or unmix.", "cell": "Number 2 of 6. One cell's values scatter about the glass's.", "atoms_in_the_cell": {"Al": 4, "Hf": 26, "O": 64, "Zr": 3}, "structure": {"method": "A learned potential's quench, last relaxed in r²SCAN+rVV10 by our DFT code.", "cubic_cell_side_angstrom": 10.487, "positions_angstrom": {"Al": [[6.92, 9.47, 6.47], [8.31, 1.64, 2.08], [9.8, 9.65, 6.72], [0.53, 1.02, 0.96]], "Hf": [[6.46, 9.18, 0.37], [2.45, 9.27, 6.12], [5.15, 1.21, 5.52], [9.31, 6.98, 2.91], [8.05, 6.44, 6.4], [1.96, 2.02, 7.26], [2.96, 2.98, 10.34], [9.6, 4.26, 8.21], [2.64, 6.75, 10.41], [0.41, 4.56, 4.78], [5.88, 4.0, 6.88], [5.31, 1.77, 2.06], [4.45, 10.3, 8.95], [1.17, 9.77, 9.22], [8.38, 0.69, 9.35], [9.22, 7.64, 9.77], [8.65, 2.02, 6.34], [4.88, 6.64, 5.37], [2.22, 7.01, 3.38], [0.09, 4.33, 1.34], [10.35, 9.93, 3.78], [6.58, 9.41, 3.5], [3.15, 9.83, 2.18], [2.5, 5.44, 7.06], [5.75, 5.93, 2.02], [5.61, 6.49, 9.25]], "O": [[4.99, 2.67, 0.13], [6.17, 8.16, 5.14], [2.4, 3.69, 8.43], [4.28, 6.23, 3.46], [8.52, 9.42, 0.15], [1.99, 5.85, 5.0], [4.52, 2.51, 4.05], [9.06, 6.33, 8.21], [2.83, 1.23, 9.16], [9.39, 4.22, 10.16], [9.94, 9.05, 8.41], [9.81, 0.75, 2.23], [6.9, 5.64, 0.25], [0.57, 8.22, 3.01], [7.81, 1.92, 0.44], [8.39, 8.44, 6.4], [4.78, 8.41, 9.72], [1.0, 7.81, 9.89], [1.08, 2.64, 0.64], [7.62, 5.86, 2.87], [2.99, 8.69, 4.14], [0.57, 8.86, 5.59], [5.82, 4.41, 8.81], [1.12, 3.4, 3.16], [8.21, 0.2, 7.36], [4.56, 10.39, 0.78], [2.92, 7.88, 1.62], [4.76, 0.05, 3.42], [6.08, 8.02, 2.04], [1.96, 4.97, 0.47], [0.48, 5.7, 2.93], [2.85, 9.26, 8.19], [3.25, 1.97, 1.87], [8.96, 3.44, 2.22], [7.17, 7.77, 9.47], [10.34, 0.8, 9.83], [6.88, 0.13, 5.11], [4.19, 4.85, 6.22], [6.78, 2.6, 5.69], [6.05, 3.89, 2.06], [3.43, 6.24, 8.67], [9.31, 6.04, 4.83], [8.1, 4.41, 6.91], [6.5, 5.23, 5.11], [6.92, 0.12, 1.89], [9.27, 3.26, 4.83], [1.89, 3.19, 5.61], [3.03, 0.76, 5.73], [9.58, 6.57, 0.97], [1.69, 10.21, 0.75], [6.12, 6.47, 7.22], [8.03, 2.57, 8.47], [1.0, 0.16, 7.29], [6.4, 0.14, 9.42], [7.09, 2.03, 3.27], [0.51, 5.09, 6.93], [3.32, 7.41, 6.39], [5.29, 10.03, 7.05], [4.48, 5.98, 0.48], [4.66, 2.34, 7.11], [1.68, 0.36, 3.35], [8.58, 8.85, 3.42], [10.4, 2.54, 7.35], [9.64, 0.48, 5.35]], "Zr": [[7.58, 3.93, 3.81], [6.93, 3.69, 10.34], [2.51, 2.17, 3.86]]}}, "density": {"method": "The volume that VASP's r²SCAN+rVV10 gave after the learned potential's quench.", "known_error": "It was 4% from the measured density (root mean square) in 45 oxide glasses and dense films.", "g_per_cm3": 8.71}, "thermal_conductivity": {"method": "Calculated by the harmonic theory of Allen and Feldman, in r²SCAN+rVV10 without spin, by our plane-wave PAW DFT code. That relaxed the cell's atoms again at its volume, to 0.003 eV/Å, and found its force constants by perturbation theory, at 500 eV and Γ. They were interpolated to 4×4×4 wavevectors, with the long-ranged forces of the Born charges. A mode's diffusivity sums its couplings to the others by the heat flux, and we gave that sum's delta function a Gaussian's standard deviation of 1.2 meV, which is four spacings of the lower half of the modes. The modes have Bose–Einstein statistics, and the structure is frozen at every temperature. Anharmonicity, the long free paths of sound waves, any electrons' heat and a film's interfaces are left out.", "known_error": "It usually reads low, and it failed its check on films. For about 55 bulk oxide glasses at room temperature, it gave a median 0.8 of the measured value, and 0.65 to 1.1 for eight in ten. About a quarter of those were measured as diffusivities, which we multiplied by our own heat capacities. For 19 oxide and nitride films the median was 0.8 too, but that range was 0.5 to 1.6, and it predicted the changes between one laboratory's films no better than assuming none. In–Zn and In–Ga–Zn oxides read 0.45 to 0.75, and no oxide of Hf or Zr could be checked. Other temperatures are nearly unchecked, and the cold values can be much lower still, as Si₃N₄'s was at 100 K.", "at_300_k_w_per_m_k": 0.89, "along_x_y_and_z_at_300_k_w_per_m_k": [0.897, 0.87, 0.902], "by_temperature_w_per_m_k": {"100 K": 0.42, "150 K": 0.591, "200 K": 0.723, "250 K": 0.82, "300 K": 0.89, "400 K": 0.977, "500 K": 1.03, "600 K": 1.05}}, "dielectric_response": {"method": "Perturbation theory in r²SCAN+rVV10 by our DFT code, on a shifted 2×2×2 mesh, with the ions' part from the harmonic modes at Γ. One soft mode can dominate that part in a cell.", "known_error": "These weren't themselves checked against measurements. In 356 oxide cells both constants were a median 2% above those of a method in VASP, whose static constant erred by about 25% against measured oxides. That one was 1.6 to 1.8 times too high for five of nine films with much La or Zr, and only 0.4 to 0.6 of the four highest measured constants, those of Nb₂O₅, SrTa₂O₆, LaLuO₃ and a bismuth borate.", "electronic_dielectric_constant": 4.37, "static_dielectric_constant": 22.7, "mean_born_charges_e": {"Al": 3.08, "Hf": 5.06, "O": -2.48, "Zr": 5.04}}, "run_times": ["r²SCAN+rVV10 relaxation, perturbation theory with a field and Allen–Feldman sums in our DFT code (97 atoms): 814 s on 16 vCPUs (AMD EPYC)."]}